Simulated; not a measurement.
{"formula": "Sr8IrPd2", "space_group": "C2/m", "property": "Mössbauer parameters", "of": {"nucleus": "193Ir"}, "method": {"name": "r²SCAN+rVV10", "program": "dft", "known_error": "These runs use's own PAW data, which differ from the ground state's."}, "notes": ["Spin–orbit coupling is left out, which can move the gradients at and beside Ir. In our tests it moved some heavy elements' by next to nothing, and Bi's in Bi₂Se₃ by over half.", "Where the asymmetry is near 1, the signs and Vzz's axis say little."], "values": {"sites": {"Ir": {"isomer_shift_mm_per_s": 3.14, "quadrupole_splitting_mm_per_s": 0.67, "Vzz_1e21_V_per_m2": 3.92, "asymmetry": 0.85, "Vzz_axis": "along c"}}}, "structure": {"cell": {"a": 14.241, "b": 7.862, "c": 8.138, "beta": 90.14}, "sites": [["Sr", "4i", 0.1946, 0, 0.8846], ["Sr", "4i", 0.2875, 0, 0.3981], ["Sr", "8j", 0.0373, 0.2407, 0.2555], ["Ir", "2a", 0, 0, 0], ["Pd", "4i", 0.0963, 0, 0.5458]], "relaxed_in": "r²SCAN+rVV10", "starting_structure": "a calculated one from the Alexandria database"}, "ground_state": {"method": "r²SCAN+rVV10", "program": "dft", "energy_above_hull_meV_per_atom": 95, "magnetic_order": "none", "kind_of_order_is_decided_in_this_method": false}, "notes_on_the_results": {"notes": ["The parameters are for atoms at rest. Velocities are for the γ ray of 73 keV. The splitting has the sign of eQVzz, for the ground level's tabulated quadrupole moment Q of +751 mb (Stone, IAEA, INDC(NDS)-0833, 2021).", "By Löwdin's projections in the DFT code, Ir's d orbitals hold 8.38 electrons, and dxy + dx²−y² − (dxz + dyz)/2 − dz² is +0.03, with z along the axis of Vzz. These counts move charge from anions to cations, so they compare only between sites with like neighbours, and to about 0.03 electron. A positive imbalance makes Vzz more positive, but uneven p orbitals, which aren't counted, often outweigh it.", "The isomer shift is against Ir metal, from the density at the nucleus by a straight line that is fitted to the measured shifts of 7 sites. So few sites make the known error itself unsure, and five of them are complex ions, which we calculated in salts of our own choice."]}, "run_times": {"this_property": ["r²SCAN+rVV10 single point with electric field gradients (11 atoms, 448 k-points): 2.6 min on 4 vCPUs (Intel Xeon).", "r²SCAN+rVV10 single point with electric field gradients on a coarser k-mesh as a check (11 atoms, 200 k-points): 50 s on 4 vCPUs (Intel Xeon).", "r²SCAN+rVV10 single point (11 atoms, 200 k-points): 30 s on 16 vCPUs (Intel Xeon).", "Together these used 22 vCPU-minutes."]}}